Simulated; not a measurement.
{"formula": "AgInP2Se6", "space_group": "P-31c", "property": "point defect", "of": {"defect": "O on Se's site"}, "method": {"name": "HSE06 supercell at one k-point, with the atoms held where r²SCAN+rVV10 left them after a search in PBEsol, and corrected for its size", "program": "VASP 6.6.1, with our DFT code for the band gap and the permittivities, and pydefect 0.10.1 for the correction", "known_error": "This sort of defect wasn't checked systematically, but donors' levels deeper than 0.1 eV were 0.3 eV from measured ones on average, and anion vacancies' 0.5 eV; it binds localised holes less deeply than our study in r²SCAN, by up to 2 eV in the widest gaps."}, "notes": ["Charges from +2 to −2 were calculated, in a supercell of 60 atoms whose images lie 11.2 Å apart. There, at one mean-value k-point, away from Γ, VASP relaxed 15 defect structures with PBEsol, and then, with r²SCAN+rVV10, the best at each charge that the defect held. A relaxation stops, often at its first step in the second functional, once it is predicted to gain under 4 meV more in the first or 8 meV in the second, and that gain is counted. One that runs out of steps may have up to 50 meV left. The size correction (after Kumagai and Oba) uses a static permittivity of 6.7 to 16.1 by axis.", "An electron that might trap itself beside it wasn't sought. Only the nearest neighbours are listed, so longer bonds may be left out.", "The remaining notes are on the crystal's structure and ground state.", "r²SCAN+rVV10 puts Cu's and Ag's filled d levels too high, so such a compound's gap is typically 0.6 to 1.1 eV too narrow, and can close."], "values": {"host_band_gap_eV": 1.45, "stable_charges": [0], "transition_levels": []}, "structure": {"cell": {"a": 6.492, "c": 13.416}, "sites": [["Ag", "2c", "1/3", "2/3", 0.25], ["In", "2a", 0, 0, 0.25], ["P", "4f", "1/3", "2/3", 0.6656], ["Se", "12i", 0.0159, 0.3373, 0.6183]], "relaxed_in": "r²SCAN+rVV10", "starting_structure": "a measured one from the Crystallography Open Database"}, "ground_state": {"method": "r²SCAN+rVV10", "program": "our DFT code", "energy_above_hull_meV_per_atom": 0, "magnetic_order": "none"}, "notes_on_the_results": {"notes": ["VASP then ran HSE06 on three of the defect's structures and on the perfect cell, with the atoms held. Those are the states that were stable in r²SCAN or might become so, and the hybrid hasn't tested any other charge. The valence-band top is the perfect cell's highest level, moved by r²SCAN's step from its k-point to the true top, and the gap of 1.4 eV is HSE06's by our DFT code.", "The defect is neutral at every Fermi level, with no level found in the gap. No positive state was found to be stable in the gap (though the crossing (+1/0) lies only 0.06 eV inside the valence band). No negative state was found to be stable in the gap (though the crossing (0/−1) lies only 0.49 eV inside the conduction band).", "Counting from the valence-band top, the study from r²SCAN+rVV10's energies, in the same gap, has (+1/0) at 0.08 eV. That study's energy at a charge of +1 isn't plain r²SCAN's, whose self-interaction tends to spread a carrier. The trapped hole's energy is taken from its orbital, as calculated in the same structure without that carrier.", "At a charge of 0, it has 1 P at 1.54 Å, where Se had 1 P at 2.19 Å, and lies 0.7 Å off the site."]}, "run_times": {"this_property": ["Our DFT code, r²SCAN single point, 2 runs (20 atoms): 15 s (32 k-points) and 25 s (108 k-points) on 4 vCPUs (AMD EPYC).", "Our DFT code, r²SCAN single point with band energies, 5 runs (20 atoms, 75 k-points): from 8 s (bands at 15 k-points) to 16 s (bands at 55 k-points) on 16 vCPUs (AMD EPYC), summing to 51 s.", "Our DFT code, HSE06 single point with band energies (20 atoms, 48 k-points, bands at 2 k-points): 2.8 min on 32 vCPUs (AMD EPYC).", "Our DFT code, HSE06 single point (20 atoms, 48 k-points): 3.5 min on 16 vCPUs (AMD EPYC).", "Our DFT code, r²SCAN single point with band energies (20 atoms, 48 k-points, bands at 4 k-points): 24 s on 4 vCPUs (AMD EPYC).", "Our DFT code, r²SCAN DFPT Γ-point phonons, permittivity and Born charges with their ground state (20 atoms, 75 k-points, further k-points of its own for the field's response): 3.4 min on 16 vCPUs (AMD EPYC).", "pydefect, finite-size charge corrections, 26 runs: 2 to 8 s each on 4 vCPUs (AMD EPYC), summing to 1.7 min.", "Its runs, timed or not, include those on the perfect crystal, and the semilocal search for the defect's structures."]}}